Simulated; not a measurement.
{"series": "Mo(N(CH3)2)3* → Mo(N(CH3)2)2* + N(CH3)2*, on the clean faces of conductors", "what_changes": "the face", "about": "These values are gathered from the members' own records, and the series may have further members that aren't given here. A pair of members is compared in the methods that have both. The methods disagree on it if two put it in opposite orders, each by more than any stated margin, and it's otherwise too close to tell if one is within that margin. Signs are counted likewise. A percentage is null where the mean size is within the margin. Agreement between methods doesn't show that they're right.", "quantities": [{"quantity": "the reaction's energy, in eV", "methods_and_checks": ["Plane-wave PAW DFT. rev-vdW-DF2 made the structures and vibrations, from starts that learned potentials proposed, and r²SCAN+rVV10, optB88-vdW and RPBE are single points on those structures. optB88-vdW is close kin to rev-vdW-DF2, so their agreement shows little, and RPBE has no dispersion, so it binds large fragments too weakly. A star marks what is adsorbed. Each fragment is alone in its cell on a clean face, where a film that grows is crowded and rough. Energies are electronic, with no zero-point energy unless they say so. Against 9 binding energies of H, O and small molecules on Ru, Rh and Ir, derived from measurements, the mean absolute error was 0.33 eV (29% of the mean size) in rev-vdW-DF2, 0.49 (43%) in r²SCAN+rVV10, 0.33 (29%) in optB88-vdW and 0.29 (25%) in RPBE. In rev-vdW-DF2, all of them were too strong. RPBE's error is mostly that of NH₃ and two alkanes, which it binds too weakly or not at all. In rev-vdW-DF2, 7 differences between them of over 0.2 eV (0.61 on average) were 25% off, and 100% had the right sign. So rev-vdW-DF2 missed our pass mark (0.2 eV and 25%, with differences under 50% off and 85% right in sign). Trends between faces are barely tested. No measured case had a halogen, a precursor or a large ligand, or was on Mo or a compound. In all 26 whole reactions that were checked against tabulated enthalpies (of metal halides, carbonyls and RuO₄), all four methods put the way from the gaseous precursor to the film too far uphill, by a mean 1.6 to 1.9 eV a molecule (47% to 57% of the mean size). Their spread doesn't show this error, and how it's shared among the steps is unknown."], "members": [{"member": "Mo(110)", "rev-vdW-DF2": -0.82, "r²SCAN+rVV10": -0.87, "optB88-vdW": -0.78, "RPBE": -0.64}, {"member": "Mo(111)", "rev-vdW-DF2": -0.51, "r²SCAN+rVV10": -0.63, "optB88-vdW": -0.45, "RPBE": -0.52}, {"member": "Mo(321)", "rev-vdW-DF2": -1.23, "r²SCAN+rVV10": -1.22, "optB88-vdW": -1.25, "RPBE": -1.6}, {"member": "Mo₃Si(110)", "rev-vdW-DF2": -0.46, "r²SCAN+rVV10": -0.5, "optB88-vdW": -0.3, "RPBE": -0.39}, {"member": "Mo₅Si₃(110)", "rev-vdW-DF2": -1.16, "r²SCAN+rVV10": -1.22, "optB88-vdW": -1.21, "RPBE": -1.48}, {"member": "hexagonal MoSi₂(10-11)", "rev-vdW-DF2": -1.12, "r²SCAN+rVV10": -0.97, "optB88-vdW": -1.09, "RPBE": -1.15}, {"member": "tetragonal MoSi₂(110)", "rev-vdW-DF2": 0.12, "r²SCAN+rVV10": 0.21, "optB88-vdW": 0.15, "RPBE": 0.07}, {"member": "tetragonal MoSi₂(112)", "rev-vdW-DF2": -1.0, "r²SCAN+rVV10": -1.06, "optB88-vdW": -0.99, "RPBE": -1.45}, {"member": "β-Mo₂N(001)", "rev-vdW-DF2": 0.08, "r²SCAN+rVV10": 0.04, "optB88-vdW": 0.09, "RPBE": 0.38}]}, {"quantity": "the barrier, as the rise from the reactants to the highest of them, the top and the products, in eV"}]}